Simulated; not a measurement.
{"material": "amorphous Hf₅₆Zr₁₉Ta₁₆Al₉ oxide", "family": "amorphous high-κ oxides", "design": {"base": "Hf", "second": "Ta", "second_percent": 16, "third": "Zr", "third_percent": 19, "fourth": "Al", "fourth_percent": 9, "nitrogen": 0}, "nominal_atomic_percent": {"Al": 2.97, "Hf": 18.45, "O": 67.05, "Ta": 5.27, "Zr": 6.26}, "method": "The learned potential PET-MAD-S 1.6 cooled 6 melts of about 98 atoms (starting temperature 3800 to 4400 K) at 84 to 97 K/ps, with its pressure corrected to DFT's, to 45% of their starting temperature, and then to 300 K in a few ps. r²SCAN+rVV10 then relaxed each glass's atoms and volume at 0 K. Springs kept the hot anions from pairing. So fast a quench leaves more disorder than a real glass has, and the composition may really crystallise or unmix. VASP then calculated the cells in r²SCAN+rVV10 at one k-point, without spin. A cell counts as relaxed if no force is over 0.15 eV/Å. A learned potential proposes how the ions follow a strain or a field, and directions in which it slides are pinned. That can leave one cell's modulus a fifth too high. The moduli are Voigt's averages, an upper bound. Neighbours are counted within 1.32 times the cation's usual distance to its three nearest anions, and their means are over the cations. The mean bond length averages each kind of bond's median. The formation energy is from the elements' crystals and molecules, whose runs had their own cutoff and k-meshes, with no correction. The electrons' responses are plain r²SCAN's. The spectrum is of independent electrons on a finer mesh, with the empty bands raised by HSE06's shift. Tauc's line is fitted where α is 30,000 to 200,000 per cm, and no gap is given where it ends well below the cells' lowest transitions. The index is at 633 nm, from ε∞ in a finite field, with that spectrum's dispersion.", "check_against_measurements": {"summary": "Against measurements on dense films and bulk glasses of oxides and oxynitrides, this method's mean error, and its root-mean-square error in a change, were: density 1% low and 5% (45 cases); Young's modulus 18% low and 21% (29 cases); index 1% high and 3% (34 cases); dielectric constant κ 3% low and 37% (76 cases); Tauc gap 13% low and 23% (31 cases, and 1 with no value). Over amorphous materials of all sorts, they were 1% high and 2% for 50 bond lengths, and 1% high and 13% for 53 coordination numbers. No formation energy or thermal conductivity was compared.", "properties": {"density": {"bar": "met", "least_change_taken_as_resolved": "12%"}, "Young's modulus": {"bar": "missed, with an error in a change of 21% (23% among films), against a bar of 11% and 64% for predicting no change", "least_change_taken_as_resolved": "26%"}, "refractive index": {"bar": "missed, with an error in a change of 4.1% among films, against a bar of 3.5% and 19% for predicting no change", "least_change_taken_as_resolved": "7%"}, "dielectric constant κ": {"bar": "missed, with an error in a change of 37% (45% among films), against a bar of 15% and 90% for predicting no change", "least_change_taken_as_resolved": "57%"}, "Tauc gap": {"bar": "missed, with an error in a change of 23%, against a bar of 9% and 39% for predicting no change", "least_change_taken_as_resolved": "26%"}, "mean bond length": {"bar": "missed, with an error in a change of 2.7% among films, against a bar of 2% and 22% for predicting no change", "least_change_taken_as_resolved": "4%"}, "mean coordination number": {"bar": "missed, with an error in a change of 13% (15% among films), against a bar of 10% and 69% for predicting no change", "least_change_taken_as_resolved": "17%"}}}, "density_g_per_cm3": {"mean": 7.995, "standard_error": 0.115, "cells": 6}, "youngs_modulus_gpa": {"mean": 138.169, "standard_error": 6.384, "cells": 6}, "refractive_index": {"mean": 2.103, "standard_error": 0.014, "cells": 4}, "static_dielectric_constant": {"mean": 20.25, "standard_error": 0.399, "cells": 4}, "tauc_gap_ev": {"mean": 4.962, "standard_error": 0.05, "cells": 4}, "mean_coordination": {"mean": 6.175, "standard_error": 0.078, "cells": 6}, "mean_bond_length_angstrom": {"mean": 2.072, "standard_error": 0.005, "cells": 6}, "formation_energy_ev_per_atom": {"mean": -3.553, "standard_error": 0.009, "cells": 6}, "reuss_lower_bound_on_youngs_modulus_gpa": 119.2, "neighbours": {"Al": {"O": {"number": 4.471, "median_distance_angstrom": 1.793}}, "Hf": {"O": {"number": 6.394, "median_distance_angstrom": 2.1}}, "O": {"Al": {"number": 0.192, "median_distance_angstrom": 1.793}, "Hf": {"number": 1.765, "median_distance_angstrom": 2.1}, "Ta": {"number": 0.461, "median_distance_angstrom": 1.984}, "Zr": {"number": 0.615, "median_distance_angstrom": 2.143}}, "Ta": {"O": {"number": 5.871, "median_distance_angstrom": 1.984}}, "Zr": {"O": {"number": 6.568, "median_distance_angstrom": 2.143}}}, "spectrum": {"note": "Near and below the gap it includes the defect states that so fast a quench leaves.", "photon_energy_ev": [4.0, 4.5, 5.0, 5.5, 6.0, 6.5, 7.0, 7.5, 8.0], "epsilon_2": [0.0, 0.0, 0.019, 0.386, 1.219, 2.471, 3.849, 4.776, 5.22]}, "notes_on_the_results": {"remarks": ["HSE06's highest filled and lowest empty levels at Γ, which may be a defect's, lie 4.85, 4.89, 4.88, 5.00 eV apart in the cells. It puts the six levels on each side of the gap 1.11 eV further apart, on average, than r²SCAN does.", "Tauc's line is fitted to the cells' mean r²SCAN spectrum of independent electrons, raised by that much, where α is 30,000 to 200,000 cm⁻¹. α first reaches 10,000 cm⁻¹ at 5.20 eV and 100,000 cm⁻¹ at 5.85 eV.", "The cells' own indices are 2.074, 2.089, 2.139, 2.111, and those cells' mean density is 8.124 g/cm³."]}, "run_times": ["melt and quench on the learned potential PET-MAD-S 1.6 (with VASP's single points, to correct its pressure), 6 runs (97 to 101 atoms): 5,547 to 7,593 s each on 4 vCPUs (AMD EPYC).", "r²SCAN+rVV10 relaxation in VASP, 6 runs (97 to 101 atoms): 370 to 2,360 s each on 16 vCPUs (AMD EPYC).", "r²SCAN response to a field in VASP, 4 runs (97 atoms): 1,478 to 2,136 s each on 16 vCPUs (AMD EPYC).", "r²SCAN+rVV10 force constants in VASP, 4 runs (97 atoms): 531 to 722 s each on 16 vCPUs (AMD EPYC, Intel Xeon).", "r²SCAN+rVV10 elastic constants in VASP, 6 runs (97 to 101 atoms): 627 to 1,049 s each on 16 vCPUs (AMD EPYC).", "HSE06 levels in VASP, 4 runs (97 atoms): 198 to 261 s each on 16 vCPUs (AMD EPYC, Intel Xeon).", "r²SCAN optical spectrum in VASP, 4 runs (97 atoms): 530 to 1,289 s each on 16 vCPUs (AMD EPYC)."]}